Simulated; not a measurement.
{"film": "Ni", "face": "Ni(111)", "precursor": "Ni(dmap)2", "co_reactants": ["HI", "H2"], "abbreviations": {"Hdmap": "1-dimethylamino-2-propanol, C5H13NO", "dmap": "1-dimethylamino-2-propoxide, C5H12NO"}, "about": "A calculated cycle of thermal atomic layer deposition (ALD), in growth on one face of the film itself, so it says nothing of nucleation on another material. Its values are calculated, and use a measurement only where they say so. The precursor and the process may never have been tried, and volatility wasn't calculated. * marks an adsorbed species, (g) a gas and (s) a solid. Formulas show which atoms are joined, and no multiple bonds.", "caveat": "In rev-vdW-DF2's tests of this slab with Cl, CO and an adatom, a finer k-mesh than the energies' moved an energy of adsorption by up to 0.01 eV (0.8%), a wider cell (where the site was the same) by 0.007 eV (0.4%), and more held layers by 0.01 eV (0.6%), where the percentages are of those energies' mean size. r²SCAN+rVV10 makes the clean slab a stronger magnet than rev-vdW-DF2 does (0.81 μB an atom against 0.65), and can stand apart on it: counted from CH₄ and H₂, it puts a C atom 0.48 eV higher, against at most 0.13 on the pure metals without spin.", "series": ["Thermal ALD on Ni(111) with HI and then H2, in which the metal's precursor changes", "Thermal ALD on Ni(111) from Ni(dmap)2, in which the co-reactant changes", "Thermal ALD from Ni(dmap)2 and HI and then H2, in which the film or its face changes"], "conditions": "Ni(dmap)2 at 10 Pa for 2 s, then HI at 100 Pa for 10 s, then H2 at 100 Pa for 10 s, each followed by 5 s in vacuum.", "method": {"slab": "The slab was cut from the crystal at rev-vdW-DF2's lattice (a = 3.497 Å), and is 6.1 Å thick, with its lowest 50% of atoms held. It's a magnet in rev-vdW-DF2, with up to 0.7 μB on an atom, and the learned potentials that proposed its structures take no spin.", "dft": "Plane-wave PAW DFT in our DFT code. Each adsorbed fragment and each step was calculated alone on a slab about 11 to 14 Å wide. Learned potentials proposed poses and paths, and rev-vdW-DF2 gave the structures and the adsorbates' harmonic vibrations. r²SCAN+rVV10, optB88-vdW and RPBE are single points on those. optB88-vdW is close kin to rev-vdW-DF2, so their agreement shows little. RPBE has no dispersion, and can leave a molecule unbound on those structures, which acts as a false barrier to its landing, so its kinetics means little for bulky precursors.", "network": "The steps were listed by rule: the loss of each ligand, the scissions of small fragments, chosen transfers of H and of ligands, and the ways to volatile products. A step outside that list may be faster. A metal complex or silane that any of our cycles doses is taken only in the pose in which it lands, even where a step makes it on the face. Some have a form that is lower by 0.2 to about 2 eV, so such a step can be far too slow. A larger ligand breaks down only by the one or two routes that a rough search with the learned potential PET-MAD found easiest, and takes H in one order. That choice matters: for one Ru precursor, adding other cycles' carbon fragments cut the growth 7 to 600 times, and the precursor's own deposition thousands of times.", "rates": "Harmonic transition-state theory, on the adsorbates' own modes less a saddle's lowest, with those under 50 cm⁻¹ raised to that, and ideal gases with their full entropy. There's no tunnelling, and equivalent paths count once. Diffusion and a molecule's landing in its adsorbed state are assumed to have no barrier. An atom joins or leaves a solid, with no barrier, as a bare adatom. On a flat face a lone one usually lies well above the solid, so the last ligand may leave more easily at a real step or island. A metal atom can also do so with one of the face's O, as at a kink, and in a further run with one halogen. Either can give etching, which may or may not be real. Where DFT's layers of a compound film's own elements, or of Al or Zn, gather into islands, atoms also pass straight between those and the solids, which can speed etching as well as growth, though a step's values are a lone adatom's. Other atoms first have to leave theirs.", "simulation": "Our own mean-field rate equations, with 15 sites a nm² and nothing fitted to measurements, ran from the clean face for up to 100 cycles. Residues can go on building up for thousands, so even a growth that isn't marked as still changing may later fall, or stop. By-products never return, one with a metal, Si or B but no C or H leaves no faster than its vapour pressure in that functional allows (where it isn't also a reactant, and the calculated solids and 100 Pa of O2 can make it up; RPBE's is often many powers of ten above the others', and can give false etching), and the face keeps its structure. In a cycle, residues stay on top and block the face, and a solid that their chemical potentials favour is only noted. The precursor was also run by itself, on the steps that all its cycles on this face share, and once more with its metal's carbides, nitrides, oxides and phosphides free to grow and one atomic layer of the film within reach. Any carbon of its own can also become graphite, with no barrier, in a third such run, and in no other. In those three its own O, and its N except on a nitride, are crowded as its other fragments are. No other solid has a surface of its own, so the model can miss the growth of an oxide that ends a real window. The cycles ended sooner only where they repeated exactly, or were very slow to integrate. Any others are marked as still changing if their deposit varied by over 5% plus 0.005 atoms a nm² in the last 30, unless they swing. A swing's mean can depend on the time steps. Bare foreign adatoms that are under 1e-20 a site name no solid, unless the face also holds islands of them, or bare carbon chains.", "crowding": "A fragment's binding weakens as in DFT's layers of it, or of one with the same two or more atoms other than H, and steeply beyond the densest, which a small cell can make too sharp for a large ligand. Any other, and NH3, is raised by the layer's spreading pressure times its van der Waals footprint, and if it's volatile by at most its binding. Any attraction in DFT's layers is left out, unless single atoms gather into islands. A gas with a calculated vapour pressure counts as volatile above 1e-4 Pa, a sharp switch that can itself start or stop the growth. Only this cycle's own layers lend their curves, so another cycle on this face may crowd the same fragment differently. A molecule that may lie on top of the layer takes almost no room, so one that evaporates slowly can pile up past a layer. A metal complex's saddle is raised as its reactants are, and any other by the mean of its two sides. There are no hydrogen bonds between unlike species, so NH3 and H2O are hindered too much. In 5678 of our rev-vdW-DF2 calculations of a fragment or a saddle in a layer of another, made after this rule was chosen, the mean rise was 0.52 eV, and 0.80 eV by this rule, whose mean error was 0.50 eV (77% of the rises' mean size). 40% of those layers were of O, CO, Cl or F, and 75% on pure metals. A full layer can jam, since a step's products need their whole size in it, which can give a false lack of growth. Growth can be very sensitive to those sizes: making one residue 7% smaller cut one cycle's a hundredfold, and giving fragments that differ only in H their own sizes, in place of one, moved some onsets by over 200 K, in several functionals alike. The model also assumes that H crowds only H, that bare metal atoms crowd only each other, that a co-reactant's own O, N, halogen, Si, B, Al or Zn species crowd only each other (but for O beside a halide or oxide precursor), and that all the rest crowd each other. In DFT's layers those groups do crowd each other. The assumption stands in for a real layer's defects and for reactions on top of it, so the groups' amounts can add up to more than a real face holds. One further run has a single group. Where a layer was calculated in two cells, and its lone fragment binds more strongly in the wider one than in the narrower, that gain is left out, as is any smaller repulsion."}, "checks_against_measurements": ["This model missed our pass mark against published processes (70% of each outcome right, and temperatures within 50 K, better than guessing their median and 75% in order). So did an earlier version, whose cases guided its changes. It ran at its own doses, on flat faces, and is fitted to no case, but wasn't built blind to any. Growth counted, self-limited or not, at any temperature that the paper tried, unless one foreign solid stayed favoured. The figures are rev-vdW-DF2's. Its new cases are too few for a pass. Of 6 processes that grew the metal, it grew it in 3, but all of those are just old cases with one more dose. In 6 that grew an oxide or a nitride, it grew no metal, but nothing else either. For 7 precursors, its temperatures of decomposition were a mean 219 K from the published ones (42% of the absolute temperature; +162 K with its sign), or 120 K (23%; +40 K) if their carbon can become graphite, against 85 K for guessing their median. Many of the published ones are only upper bounds, and one is disputed. On the old cases, which are no test of the changes, it grew the metal in 19 of the 24 that did (RPBE in 4, and rev-vdW-DF2 in 2 if every adsorbate crowds every other), and wrongly in 3 of the 11 that didn't. It was off by 78 K (16%; +58 K) in 18 lowest reported temperatures of growth, against 47 K for guessing, and by 267 K (50%; +255 K) in 8 of decomposition, or 126 K (24%; +37 K) with graphite, against 86 K. Temperatures outside 50 to 650 °C count as those ends, and without graphite 9 of the 15 precursors didn't decompose below 650 °C. Most of the processes that grew the metal burn the ligands of Ru, Rh or Ir, and none confirms the model's growth from a chloride, or of a silicide or an aluminide.", "The model also missed our pass mark on published processes for Co, Cu, Ni, Pt, W and four nitrides, with no silicide or aluminide among them. They were listed beforehand, but the model was then changed after runs on closely related cycles, and a few weren't calculated. In rev-vdW-DF2 it grew the metal in 13 of 15 that did (7 if every adsorbate crowds every other, and 4 in RPBE), though two of those were only a Cu precursor's own decomposition. The count stayed at 13 until more of nitrogen's steps were added, which made it 14, but that came after these results had been seen, so the gain is no test. It grew the metal in just 2 of 12 more that had been set aside as poorer tests. It grew a conducting nitride in 2 of 10 that did, and only from 450 °C. Of 28 that gave an oxide, another nitride or nothing, it wrongly grew the conductor in 11 (4 with that crowding), and nothing in 14. With O₂ or O₃ as the only co-reactant, all 12 processes of Co, Cu, Ni and W really gave oxides, but it gave the metal in 7. It was off by a mean 122 K (23% of the absolute temperature; +89 K with its sign) in 11 lowest reported temperatures of growth, most of all on the nitrides, against 79 K for guessing their median. In 11 temperatures of decomposition, many only bounds and none on Cu or Ni, it was off by 264 K (51%; +264 K), or 135 K (26%; +84 K) with graphite, against 66 K. Those figures count as 650 °C the 2 that didn't grow below that, and the 7 that didn't decompose (1 with graphite).", "Against the tabulated enthalpies of 26 whole reactions of 12 precursors (halides, carbonyls and RuO₄), for each molecule of precursor, the mean absolute error was 1.57 eV (47% of the mean size) in rev-vdW-DF2, 1.59 (47%) in r²SCAN+rVV10, 1.94 (57%) in optB88-vdW and 1.76 (52%) in RPBE. Every one was too far uphill in every method, so the methods' spread doesn't show this error. VASP repeated three of them in all but RPBE, and was a further 0.05 to 0.36 eV uphill (2% to 13% of the error). In rev-vdW-DF2, 93 differences between them of over 0.3 eV (5.1 on average) were 15% off, and 95% had the right sign. So rev-vdW-DF2 missed our pass mark (0.5 eV and 15%). For 3 that burn two precursors' ligands, the mean absolute error was 5.53 eV (8.9% of the mean size) in rev-vdW-DF2, 4.46 (7.1%) in r²SCAN+rVV10, 5.67 (9.1%) in optB88-vdW and 4.88 (7.8%) in RPBE. So rev-vdW-DF2 missed our pass mark (the same).", "Against 15 barriers of small molecules on Ru, Rh, Ir and NiAl, derived from measurements (three are those of functionals that match molecular beams, one of them RPBE), the mean absolute error was 0.41 eV (46% of the mean size) in rev-vdW-DF2, 0.50 (55%) in r²SCAN+rVV10, 0.35 (39%) in optB88-vdW and 0.16 (18%) in RPBE. On average rev-vdW-DF2 put the 7 from the gas 0.56 eV (77%) too low, the 5 splittings on the surface 0.29 eV (31%) too low and the 3 recombinations 0.28 eV (22%) too high. In rev-vdW-DF2, 29 differences between them of over 0.2 eV (0.87 on average) were 58% off, and 86% had the right sign. So rev-vdW-DF2 missed our pass mark (0.2 eV and 25%, with differences under 50% off and 85% right in sign). RPBE met it. Trends between faces are barely tested. No measured case had a halogen, a precursor or a large ligand, or was on Mo or a silicide.", "Against 9 binding energies of H, O and small molecules on Ru, Rh and Ir, derived from measurements, the mean absolute error was 0.33 eV (29% of the mean size) in rev-vdW-DF2, 0.49 (43%) in r²SCAN+rVV10, 0.33 (29%) in optB88-vdW and 0.29 (25%) in RPBE. In rev-vdW-DF2, all of them were too strong. RPBE's error is mostly that of NH₃ and two alkanes, which it binds too weakly or not at all. In rev-vdW-DF2, 7 differences between them of over 0.2 eV (0.61 on average) were 25% off, and 100% had the right sign. So rev-vdW-DF2 missed our pass mark (0.2 eV and 25%, with differences under 50% off and 85% right in sign). Trends between faces are barely tested. No measured case had a halogen, a precursor or a large ligand, or was on Mo or a compound."], "this_network": {"fragments": 81, "steps": {"with a saddle": 122, "with no saddle on their lowest proposed path": 2, "with an estimated top": 1, "dropped, since a fragment of theirs falls apart by itself": 3, "left out for want of a value": 1}, "layers": 18, "left_out": ["NH3* + I* → NH2* + HI*"]}, "how_steps_are_given": "Each functional's list is the reaction energy and the barrier (electronic, in eV), and log10 of the rate constant per second at 200, 300 and 400 °C. All are for the bare face, and count from reactants that lie apart, so crowding changes them. A rate is the constant times each reactant's coverage, and a landing's is for one site at its dose's pressure. The bonds and the prefactor are rev-vdW-DF2's, and the prefactor goes with the electronic barrier at 300 °C. The lists of fastest steps rank only scissions, chosen transfers and desorption, and not additions or most other reverse steps, which may be faster.", "cycle": {"simulation": "rev-vdW-DF2's at 275 °C", "outcome": "self-limited growth", "its last cycle's balance for each Ni atom, to two figures, without traces but with side reactions, which an endless supply of gas can make huge": "Ni(dmap)2(g) + 6200 HI(g) → Ni(s) + 1.8 CH3N(CH3)CH2C(CH3)O(g) + 0.12 C2H4(g) + 0.18 HCN(g) + 3100 H2(g) + 3100 I2(g) + 0.4 CH4(g) + 0.068 H2O(g)", "doubt": "For its gases to leave at 275 °C, the model's crowding has to weaken their binding: I2's by at least 2.3 eV. On a real face they may stay, or react in another way.", "route": "One closed route along that cycle's net flows, for one unit of Ni. Others run beside it, so its net reaction needn't be the balance. On balance this route takes up no HI and H2.", "net": {"reaction": "Ni(dmap)2(g) → Ni(s) + 2 CH3N(CH3)CH2C(CH3)O(g) + H2(g)", "electronic energy, and free energy at 200, 300 and 400 °C with each gas at 1 bar, in eV": {"rev-vdW-DF2": [1.03, -1.21, -1.61, -2.01], "r²SCAN+rVV10": [1.39, -0.84, -1.24, -1.64], "optB88-vdW": [1.13, -1.11, -1.51, -1.9], "RPBE": [0.17, -2.07, -2.47, -2.86]}, "agreement": "The functionals agree on the sign at 300 °C, where they differ by up to 1.23 eV, or 72% of its mean size.", "by_other_methods": {"about": "Enthalpy at 298 K, partly from measurement. The gases and the solid's free atoms are in each method, in Gaussians, with rev-vdW-DF2's vibrations. The atoms condense by their elements' measured enthalpies of sublimation (CRC Handbook, 2000), and a compound forms from its elements in rev-vdW-DF2. It has no spin–orbit coupling, whose lowering of a heavy atom would put deposition further downhill. No rate or simulation uses it. Against the tabulated enthalpies of 12 reductions of gaseous halides and oxides by H₂, the mean absolute error was 0.46 eV (20% of the mean size) in ωB97M-V, 0.55 (23%) in ωB97M(2) and 0.35 (15%) in CCSD(T). So ωB97M-V missed our pass mark (0.5 eV and 15%). On the 26 reactions by which the slabs' methods were checked, the mean absolute error was 0.72 eV (21% of the mean size) in ωB97M-V, 0.85 (25%) in ωB97M(2) and 0.32 (9.4%) in CCSD(T). On the 3 that burn ligands, the mean absolute error was 1.68 eV (2.7% of the mean size) in ωB97M-V, 1.68 (2.7%) in ωB97M(2) and 0.32 (2.1%) in CCSD(T) (on the 1 that gave a value). No scored case had Rh or Ir. The double hybrid ωB97M(2) can break down on Ni and Co complexes: it gives 4.0 eV for Ni(CO)4 → Ni + 4 CO, over twice CCSD(T)'s 1.9. No scored case had Co.", "enthalpy_at_25_°C_eV": {"CCSD(T)": 1.46, "ωB97M-V": 0.66, "ωB97M(2)": 1.64}}}, "doses": [{"dose": "Ni(dmap)2", "sum": "Ni(dmap)2(g) → Ni(s) + 2 CH3N(CH3)CH2C(CH3)O(g) + H2(g)", "steps": [{"step": "Ni(dmap)2(g) → Ni(dmap)2*", "rev-vdW-DF2": [-2.28, 0.0, 3.7, 3.7, 3.6], "r²SCAN+rVV10": [-2.98, 0.0, 3.7, 3.7, 3.6], "optB88-vdW": [-2.53, 0.0, 3.7, 3.7, 3.6], "RPBE": [0.22, 0.22, -3.9, -3.4, -3.0]}, {"step": "Ni(dmap)2* → Ni(CH3N(CH3)CH2C(CH3)O)(dmap)* + H*", "rev-vdW-DF2": [-0.42, 0.79, 7.4, 8.6, 9.5], "r²SCAN+rVV10": [-0.34, 1.04, 4.7, 6.4, 7.7], "optB88-vdW": [-0.31, 0.86, 6.6, 8.0, 9.0], "RPBE": [0.09, 0.63, 9.1, 10.0, 10.7], "bonds_at_the_saddle": "C–H 1.68 Å", "log10_prefactor": 15.6}, {"step": "Ni(CH3N(CH3)CH2C(CH3)O)(dmap)* → Ni(dmap)* + CH3N(CH3)CH2C(CH3)O*", "note": "Its lowest proposed path had no saddle. Any further barrier is the height of a pose on that path over the lowest one.", "rev-vdW-DF2": [0.13, 7.5, 8.7, 9.6], "r²SCAN+rVV10": [0.05, 0.53, 8.3, 9.4, 10.2], "optB88-vdW": [0.16, 0.57, 7.9, 9.0, 9.9], "RPBE": [-0.26, 0.49, 8.8, 9.8, 10.5], "log10_prefactor": 14.1}, {"step": "Ni(dmap)* → Ni* + dmap*", "note": "Its lowest proposed path had no saddle. Any further barrier is the height of a pose on that path over the lowest one.", "rev-vdW-DF2": [0.31, 6.1, 7.0, 7.7], "r²SCAN+rVV10": [0.21, 0.36, 8.0, 8.6, 9.0], "optB88-vdW": [0.31, 0.56, 5.9, 6.9, 7.6], "RPBE": [0.78, 1.17, -0.6, 1.5, 3.0], "log10_prefactor": 11.8}, {"step": "dmap* → CH3N(CH3)CH2C(CH3)O* + H*", "rev-vdW-DF2": [0.16, 0.87, 5.5, 6.9, 7.9], "r²SCAN+rVV10": [0.29, 1.0, 4.2, 5.8, 7.0], "optB88-vdW": [0.25, 0.97, 4.5, 6.1, 7.2], "RPBE": [0.39, 1.01, 4.1, 5.7, 6.8], "bonds_at_the_saddle": "C–H 1.50 Å", "log10_prefactor": 14.6}, {"step": "CH3N(CH3)CH2C(CH3)O* → CH3N(CH3)CH2C(CH3)O(g)", "times": "2", "rev-vdW-DF2": [1.6, 1.6, 3.7, 6.5, 8.5], "r²SCAN+rVV10": [2.11, 2.11, -1.7, 2.1, 4.8], "optB88-vdW": [1.68, 1.68, 2.9, 5.9, 7.9], "RPBE": [-0.38, 0.0, 13.0, 13.1, 13.1], "log10_prefactor": 20.6}, {"step": "2 H* → H2*, with no saddle by assumption", "note": "Many starts of H2* fell apart as they relaxed on the learned potential PET-MAD, so the simulation lets it split and rejoin with no saddle, beside any path that has one. DFT didn't test that.", "reaction_energy_eV": {"rev-vdW-DF2": 0.82, "r²SCAN+rVV10": 0.85, "optB88-vdW": 0.79, "RPBE": 0.76}}, {"step": "H2* → H2(g)", "rev-vdW-DF2": [0.26, 0.26, 11.8, 12.2, 12.4], "r²SCAN+rVV10": [0.35, 0.35, 10.9, 11.4, 11.7], "optB88-vdW": [0.2, 0.2, 12.5, 12.7, 12.9], "RPBE": [0.0, 0.0, 13.0, 13.1, 13.1], "log10_prefactor": 14.4}, {"step": "Ni* → Ni(s)", "reaction_energy_eV": {"rev-vdW-DF2": -1.17, "r²SCAN+rVV10": -1.26, "optB88-vdW": -1.11, "RPBE": -1.05}}]}]}, "competing_reactions": {"fastest_steps_of_each_reactant_and_ligand": {"Ni(dmap)2*": [{"step": "Ni(dmap)2* → Ni(CH3N(CH3)CH2C(CH3)O)(dmap)* + H*", "values": "as above"}, {"step": "Ni(dmap)2* → Ni(CH3N(CH2)CH2CH(CH3)O)(dmap)* + H*", "rev-vdW-DF2": [-0.37, 0.81, 5.6, 6.8, 7.7], "r²SCAN+rVV10": [-0.42, 0.89, 4.8, 6.2, 7.2], "optB88-vdW": [-0.21, 0.92, 4.5, 5.9, 6.9], "RPBE": [0.2, 1.14, 2.1, 4.0, 5.3], "bonds_at_the_saddle": "C–H 1.53 Å", "log10_prefactor": 14.0}, {"step": "Ni(dmap)2* + H* → Ni(dmap)* + Hdmap*", "note": "Its top is the highest of several saddles.", "rev-vdW-DF2": [0.39, 0.95, 4.1, 5.8, 7.0], "r²SCAN+rVV10": [0.66, 1.14, 2.0, 4.1, 5.5], "optB88-vdW": [0.41, 0.99, 3.7, 5.4, 6.7], "RPBE": [-0.14, 1.03, 3.2, 5.0, 6.3], "bonds_at_the_saddle": "Ni–O 1.96 Å, O–H 1.44 Å", "log10_prefactor": 14.1}, {"step": "Ni(dmap)2* → Ni(dmap)2(g)", "rev-vdW-DF2": [2.28, 2.28, -6.0, -1.9, 1.1], "r²SCAN+rVV10": [2.98, 2.98, -13.4, -7.9, -4.1], "optB88-vdW": [2.53, 2.53, -8.7, -4.0, -0.8], "RPBE": [-0.22, 0.0, 13.0, 13.1, 13.1], "log10_prefactor": 18.2}], "HI*": [{"step": "HI* → H* + I*, with no saddle by assumption", "note": "Many starts of HI* fell apart as they relaxed on the learned potential PET-MAD, so the simulation lets it split and rejoin with no saddle, beside any path that has one. DFT didn't test that.", "reaction_energy_eV": {"rev-vdW-DF2": -1.99, "r²SCAN+rVV10": -2.26, "optB88-vdW": -1.96, "RPBE": -1.89}}, {"step": "HI* → HI(g)", "rev-vdW-DF2": [8.7, 9.7, 10.4], "r²SCAN+rVV10": [0.66, 0.66, 8.1, 9.2, 10.0], "optB88-vdW": [0.59, 0.59, 8.9, 9.8, 10.5], "RPBE": [-0.05, 0.0, 13.0, 13.1, 13.1], "log10_prefactor": 15.0}, {"step": "dmap* + HI* → Hdmap* + I*", "note": "Its top isn't a converged saddle, but is held where a learned potential's was.", "rev-vdW-DF2": [-1.15, 6.7, 7.8, 8.5], "r²SCAN+rVV10": [-1.02, 0.77, 4.9, 6.3, 7.3], "optB88-vdW": [-1.15, 0.55, 7.3, 8.2, 8.9], "RPBE": [-1.46, 0.6, 6.8, 7.9, 8.6], "log10_prefactor": 13.1}], "H2*": [{"step": "H2* → 2 H*", "rev-vdW-DF2": [-0.82, 0.07, 13.0, 13.1, 13.1], "r²SCAN+rVV10": [-0.85, 0.07, 13.0, 13.1, 13.1], "optB88-vdW": [-0.79, 0.1, 12.8, 12.9, 12.9], "RPBE": [-0.76, 0.09, 12.9, 13.0, 13.0], "bonds_at_the_saddle": "H–H 1.13 Å", "log10_prefactor": 13.7}, {"step": "H2* → H2(g)", "values": "as above"}], "dmap*": [{"step": "dmap* + HI* → Hdmap* + I*", "values": "as above"}, {"step": "dmap* → CH3N(CH3)CH2C(CH3)O* + H*", "values": "as above"}, {"step": "dmap* → CH3N(CH2)CH2CH(CH3)O* + H*", "rev-vdW-DF2": [0.04, 0.88, 5.1, 6.4, 7.4], "r²SCAN+rVV10": [0.11, 0.9, 4.9, 6.3, 7.3], "optB88-vdW": [0.13, 0.99, 3.9, 5.5, 6.6], "RPBE": [0.28, 1.08, 2.9, 4.6, 5.9], "bonds_at_the_saddle": "C–H 1.53 Å", "log10_prefactor": 14.2}]}, "the_precursor_alone": {"about": "One dose and purge of the precursor on the clean face at 400 °C, in rev-vdW-DF2's simulation.", "gases_given_off_less_taken_up_per_nm2": {"CH3N(CH3)CH2C(CH3)O(g)": 92, "H2(g)": 63, "Ni(dmap)2(g)": -48, "HCN(g)": 3.1, "CO(g)": 2.8, "CO2(g)": 0.14, "C2H2(g)": 0.03}, "left_on_each_nm2": {"C2*": 4.7, "C*": 0.093}, "one_of_its_routes": "Ni(dmap)2(g) → Ni(s) + 2 CH3N(CH3)CH2C(CH3)O(g) + H2(g)", "steps": [{"step": "Ni(dmap)2(g) → Ni(dmap)2*", "values": "as above"}, {"step": "Ni(dmap)2* → Ni(CH3N(CH3)CH2C(CH3)O)(dmap)* + H*", "values": "as above"}, {"step": "Ni(CH3N(CH3)CH2C(CH3)O)(dmap)* → Ni(dmap)* + CH3N(CH3)CH2C(CH3)O*", "values": "as above"}, {"step": "Ni(dmap)* → Ni(CH3N(CH3)CH2C(CH3)O)* + H*", "rev-vdW-DF2": [0.11, 0.9, 5.8, 7.2, 8.2], "r²SCAN+rVV10": [0.34, 1.04, 4.4, 6.0, 7.2], "optB88-vdW": [0.17, 0.95, 5.3, 6.8, 7.8], "RPBE": [0.05, 0.99, 4.9, 6.4, 7.5], "bonds_at_the_saddle": "C–H 1.62 Å", "log10_prefactor": 15.1}, {"step": "Ni(CH3N(CH3)CH2C(CH3)O)* → Ni* + CH3N(CH3)CH2C(CH3)O*", "rev-vdW-DF2": [0.37, 0.68, 3.7, 4.9, 5.8], "r²SCAN+rVV10": [0.16, 0.35, 7.2, 7.8, 8.2], "optB88-vdW": [0.4, 0.71, 3.4, 4.7, 5.6], "RPBE": [1.12, 1.53, -5.4, -2.6, -0.6], "bonds_at_the_saddle": "Ni–O 2.56 Å", "log10_prefactor": 10.9}, {"step": "CH3N(CH3)CH2C(CH3)O* → CH3N(CH3)CH2C(CH3)O(g)", "times": "2", "values": "as above"}, {"step": "2 H* → H2*, with no saddle by assumption", "values": "as above"}, {"step": "H2* → H2(g)", "values": "as above"}, {"step": "Ni* → Ni(s)", "values": "as above"}]}, "by_thermodynamics": {"about": "Each reactant's most favourable overall reaction by itself or with the film, whatever its rate, among the calculated solids and this network's gases, by rev-vdW-DF2's free energy at 300 °C.", "Ni(dmap)2": {"reaction": "Ni(dmap)2(g) → Ni(s) + 3 C(s) + CO2(g) + N2(g) + 6 CH4(g)", "electronic energy, and free energy at 200, 300 and 400 °C with each gas at 1 bar, in eV": {"rev-vdW-DF2": [-3.19, -8.85, -9.89, -10.92], "r²SCAN+rVV10": [-3.03, -8.68, -9.73, -10.75], "optB88-vdW": [-3.25, -8.9, -9.94, -10.97], "RPBE": [-5.11, -10.76, -11.8, -12.83]}, "agreement": "The functionals agree on the sign at 300 °C, where they differ by up to 2.07 eV, or 20% of its mean size."}, "HI": {"reaction": "1/2 Ni(s) + HI(g) → 1/2 NiI2(s) + 1/2 H2(g)", "electronic energy, and free energy at 200, 300 and 400 °C with each gas at 1 bar, in eV": {"rev-vdW-DF2": [-0.57, -0.11, -0.03, 0.06], "r²SCAN+rVV10": [-0.88, -0.43, -0.34, -0.26], "optB88-vdW": [-0.7, -0.25, -0.16, -0.08], "RPBE": [-0.14, 0.31, 0.4, 0.48]}, "agreement": "The functionals disagree on the sign at 300 °C, where they differ by up to 0.74 eV, or 318% of its mean size."}, "H2": "none"}, "decomposition_in_the_gas": {"method": "Single points in Gaussian bases in our DFT code, on PBE0-D3(BJ) structures, for the single steps that a search with the learned potential OrbMol-v2 found likeliest. Saddles have transition-state theory's rates, and bonds that break without one a ceiling, from rejoining at every collision. The rates are for 10 Pa of the vapour in 100 Pa of N2, and are forward ones alone, so less is lost where the products rejoin. Surfaces, chains and routes of several steps aren't counted, and can be far faster. Against 5 measured rates of silanes' and aluminium alkyls' eliminations at high pressure, the rates were off by a mean factor of 18.1 in ωB97M-V, 19.8 in PBE0-D3(BJ) and 86.0 in r²SCAN-D4. As free-energy barriers, in ωB97M-V, 8 differences between them of over 0.2 eV (0.68 on average) were 29% off, and 100% had the right sign. So ωB97M-V missed our pass mark (tenfold, with differences under 50% off and 85% right in sign). No transition metal's rate was checked, nor the slowing at low pressure. These rates aren't in the simulation.", "Ni(dmap)2": {"fastest_at_400_°C": "Ni(dmap)2 → NiH(dmap) + CH3N(CH3)CH2C(CH3)O", "doubts": ["Some of these results are doubtful; see the notes after them."], "log10 of the calculated channels' forward rate per second at 200, 300 and 400 °C": {"ωB97M-V": [-4.7, -1.4, 0.9], "PBE0-D3(BJ)": [-3.3, -0.3, 1.9], "r²SCAN-D4": [-3.3, 0.2, 2.5], "ωB97M(2)": [-8.7, -3.2, 0.1], "CCSD(T)": [-6.8, -1.6, 0.8]}, "notes_on_the_results": {"doubts": ["The total lacks Ni(dmap)2 → Ni(dmap)(CH3) + CH3N(CH3)CH2CHO, which has no rate but may be faster.", "The fastest channel, Ni(dmap)2 → NiH(dmap) + CH3N(CH3)CH2C(CH3)O, needs a change of spin, so its real rate may be lower by many powers of ten.", "ωB97M-V's energy of Ni(dmap)2 → NiH(dmap) + CH3N(CH3)CH2C(CH3)O is 44 kJ/mol below CCSD(T)'s 293 (both electronic), so the main value is unsure.", "The energy of Ni(dmap)2 → NiH(dmap) + CH3N(CH3)CH2C(CH3)O by ωB97M(2) lies 49 kJ/mol outside the other functionals' 243 to 262 (all electronic). Either side may be wrong."]}}, "HI": {"fastest_at_400_°C": "HI → H + I", "log10 of a ceiling on the calculated channels' forward rate per second at 200, 300 and 400 °C": {"ωB97M-V": [-24.1, -18.8, -15.0], "PBE0-D3(BJ)": [-24.3, -18.9, -15.1], "r²SCAN-D4": [-24.6, -19.2, -15.3], "ωB97M(2)": [-24.9, -19.4, -15.6], "CCSD(T)": [-25.1, -19.6, -15.7]}}, "H2": {"fastest_at_400_°C": "H2 → 2 H", "log10 of a ceiling on the calculated channels' forward rate per second at 200, 300 and 400 °C": {"ωB97M-V": [-39.8, -31.6, -25.8], "PBE0-D3(BJ)": [-38.0, -30.1, -24.5], "r²SCAN-D4": [-39.4, -31.3, -25.6], "ωB97M(2)": [-39.8, -31.6, -25.8], "CCSD(T)": [-40.2, -31.9, -26.1]}}}}, "simulated_growth": {"about": "Simulated every 25 °C. Growth is the metal's atoms a nm² in the last cycle, and counts from 0.15. It's unlimited, as in chemical vapour deposition, if it's over 30 or if a dose of the precursor by itself still deposits over a quarter as much after 200 to 1,900 s of it, on the shared steps, which lack any traps or routes that this cycle's add. That deposit may then still be changing, by tenfold or more. What one reactant deposits otherwise is named at about that share, and etching is a net loss of the metal. Such rates assume an endless supply of gas. Self-limited growth needn't be saturated, since the cycle may clear the residues that stop a reactant by itself. A window is where growth is self-limited, the metal's share of the deposit is within 9 at.% of the film's, the precursor doesn't go on depositing with its residues, and no foreign solid is named. One is named only if it's favoured at the end of every dose (in unlimited growth, of the precursor's), among the elements and the incomplete set of compounds, nearly all binary, that were calculated. The face also has to hold over one atom a nm² of each of its foreign elements, even if only in whole ligands, so a solid may be favoured within a window too. Of several, the one that gains most for each of its atoms is named, though another may be more stable. All four functionals put every checked deposition from a halide, a carbonyl or RuO4 too far uphill, by about half of its enthalpy's mean size, so a lack of growth, or etching, may be false even where they agree.", "doubt": "With no Hubbard U, rev-vdW-DF2 forms NiO from its elements with a static energy of -1.50 eV, 40% less in size than r²SCAN+rVV10's -2.51, so it may miss an oxide. The precursor's carbon has no sink in the model's main runs, so any that stays shuts the face, and limits the growth by assumption. A lack of deposition by the precursor alone, or a window's upper end, is therefore no sign that it's stable. In the other limit, if its carbon can also become graphite with no barrier, which may be too easy, the precursor alone first goes on depositing at 150 °C in rev-vdW-DF2. Only bare C atoms and chains become graphite, so any other fragments can jam the face, and delay that by over 100 K. Growth counts as self-limited at 525 °C in rev-vdW-DF2, though it's unlimited at a lower temperature. Only thresholds tell the two apart, so it may still rise in step with the dose. Up to 400 °C the film is etched as NiI2 in only some functionals (400 °C in r²SCAN+rVV10; 175 to 400 °C in RPBE), so that may be their error. At 175 °C that gas's vapour pressure is about 1e-7 Pa in rev-vdW-DF2, 1e-11 Pa in r²SCAN+rVV10, 1e-8 Pa in optB88-vdW and 1e8 Pa in RPBE.", "rev-vdW-DF2": {"outcomes": {"50 °C": "no growth of Ni, with solid C favoured", "75 °C": "self-limited growth, with solid C favoured", "100 °C": "no growth of Ni, with solid C favoured", "125 to 175 °C": "self-limited growth, with solid C favoured", "200 to 325 °C": "self-limited growth", "350 to 500 °C": "unlimited growth, with solid C favoured", "525 °C": "self-limited growth", "550 °C": "unlimited growth, with solid C favoured; the precursor by itself deposits more if its residues can form Ni3C (which is unstable to its elements at 300 °C, and so stands for an impure film)", "575 to 650 °C": "etching; the precursor by itself deposits more if its residues can form Ni3C (which is unstable to its elements at 300 °C, and so stands for an impure film)"}, "°C": [100, 150, 200, 250, 300, 350, 400], "Ni in a cycle": [0.023, 6.9, 10, 11, 15, 31, 45], "Ni from the precursor alone, with no sink for its carbon": [0, 0, 0, 0.0098, 0.024, 0.048, 0.12], "the same if its residues can form solids": [0, 0, 0.37, 0.51, 0.67, 0.75, 0.88], "Ni from the precursor alone, if its residues can form solids, and its carbon graphite, with no barrier": [0, 0.19, 0.34, 0.46, 0.6, 0.7, 0.84], "still_changing_in_the_last_cycle": "75 to 125 °C", "earlier_cycles_that_did_grow_where_the_last_doesn't,_if_ten_or_more": {"100 °C": 49}, "C left in broken ligands by its first dose": [11, 11, 11, 9.6, 7.8, 8.6, 9.5], "at_50_°C_where_the_cycles_give_no_growth": {"left_on_each_nm2": {"H*": 6.4, "I*": 5.8, "CH3N(C)CH2CH(CH3)O*": 1.9, "CH3N(C)CH2CCH*": 0.45}, "most_limiting_step": "None was confirmed. Making H* + O* → OH* ten times faster both ways raises the growth a few cycles later from 0.051 to 0.14, the most of 15 tried that pile up no residue, but that gain fades. Over the last 20 of 200 more cycles the mean growth is 0.045 with that haste, and 0.048 without. No other step was followed so long."}}, "r²SCAN+rVV10": {"outcomes": {"50 to 75 °C": "no growth of Ni, with solid NiO favoured", "100 to 125 °C": "no growth of Ni, with solid C favoured", "150 to 175 °C": "self-limited growth, with solid C favoured", "200 to 375 °C": "self-limited growth", "400 to 650 °C": "etching"}, "°C": [100, 150, 200, 250, 300, 350, 400], "Ni in a cycle": [0, 0.47, 1.7, 1.3, 1.3, 1.4, -1.2], "Ni from the precursor alone, with no sink for its carbon": [0, 0, 0, 0, 0, 0, 0], "Ni from the precursor alone, if its residues can form solids, and its carbon graphite, with no barrier": [0.021, 0.028, 1.9, 11, 120, 1100, 7400], "C left in broken ligands by its first dose": [11, 12, 11, 9.3, 9.0, 9.1, 9.5], "at_125_°C_where_the_cycles_give_no_growth": {"left_on_each_nm2": {"I*": 5.7, "CH3N(C)CH2CCH*": 3.0, "H*": 0.72, "C2H2*": 0.4}, "most_limiting_step": "CH3N(C)CH2CCH* → CH3N(C)CH2C* + CH*, in the dose and purge of H2. Its barrier on the bare face is 1.27 eV. Made ten times faster both ways, it raises the growth a few cycles later from 0.074 to 0.2, the most of 41 tried that pile up no residue. Over the last 20 of 200 more cycles the mean growth is 0.23 with that haste, and 0.074 without."}}, "optB88-vdW": {"outcomes": {"50 to 75 °C": "no growth of Ni, with solid C favoured", "100 to 175 °C": "self-limited growth, with solid C favoured", "200 to 325 °C": "self-limited growth", "350 to 525 °C": "unlimited growth, with solid C favoured", "550 to 650 °C": "etching"}, "°C": [100, 150, 200, 250, 300, 350, 400], "Ni in a cycle": [0.24, 8.8, 17, 14, 17, 40, 50], "Ni from the precursor alone, with no sink for its carbon": [0.024, 0, 0.021, 0.27, 0.66, 3.6, 12], "the same if its residues can form solids": [0.024, 0, 0.84, 2.0, 3.5, 4.1, 4.4], "Ni from the precursor alone, if its residues can form solids, and its carbon graphite, with no barrier": [0.024, 0.25, 0.8, 1.8, 2.9, 3.6, 4.0], "still_changing_in_the_last_cycle": "100 to 125 °C", "C left in broken ligands by its first dose": [11, 11, 11, 10, 7.4, 8.9, 9.4], "at_75_°C_where_the_cycles_give_no_growth": {"left_on_each_nm2": {"I*": 5.6, "CH3N(C)CH2CH(CH3)O*": 2.0, "CH3N(C)CH2CCH*": 0.35, "H*": 0.094}, "most_limiting_step": "Ni(dmap)2* → Ni(CH3N(CH3)CH2C(CH3)O)(dmap)* + H*, in the dose and purge of Ni(dmap)2. Its barrier on the bare face is 0.86 eV. Made ten times faster both ways, it raises the growth a few cycles later from 0.08 to 0.32, the most of 14 tried that pile up no residue. Over the last 20 of 200 more cycles the mean growth is 0.28 with that haste, and 0.068 without."}}, "RPBE": {"outcomes": {"50 to 150 °C": "no growth of Ni", "175 to 650 °C": "etching"}, "°C": [100, 150, 200, 250, 300, 350, 400], "Ni in a cycle": [0, -0.036, -2.1, -47, -350, -1000, -2100], "Ni from the precursor alone, with no sink for its carbon": [0, 0, 0, 0, 0, 0, 0], "Ni from the precursor alone, if its residues can form solids, and its carbon graphite, with no barrier": [0, 0, 0, 0, 0, 0, 0], "C left in broken ligands by its first dose": [0, 0, 0, 0, 0, 0, 0], "at_150_°C_where_the_cycles_give_no_growth": {"left_on_each_nm2": {"I*": 4.7}}}, "rev-vdW-DF2, if every adsorbate crowds every other": {"50 °C": "no growth of Ni", "75 to 150 °C": "no growth of Ni, with solid C favoured", "175 °C": "self-limited growth", "200 to 300 °C": "self-limited growth; the precursor by itself deposits more if its residues can form Ni3C (which is unstable to its elements at 300 °C, and so stands for an impure film)", "325 to 375 °C": "unlimited growth; the precursor by itself deposits more if its residues can form Ni3C (which is unstable to its elements at 300 °C, and so stands for an impure film)", "400 °C": "no growth of Ni; the precursor by itself deposits more if its residues can form Ni3C (which is unstable to its elements at 300 °C, and so stands for an impure film)", "425 to 650 °C": "etching; the precursor by itself deposits more if its residues can form Ni3C (which is unstable to its elements at 300 °C, and so stands for an impure film)"}, "rev-vdW-DF2, if a metal atom can join or leave the film with one halogen, as at a kink": {"50 °C": "no growth of Ni, with solid C favoured", "75 °C": "self-limited growth, with solid C favoured", "100 °C": "no growth of Ni, with solid C favoured", "125 to 175 °C": "self-limited growth, with solid C favoured", "200 to 325 °C": "self-limited growth", "350 to 500 °C": "unlimited growth, with solid C favoured", "525 °C": "self-limited growth", "550 °C": "unlimited growth, with solid C favoured; the precursor by itself deposits more if its residues can form Ni3C (which is unstable to its elements at 300 °C, and so stands for an impure film)", "575 to 650 °C": "etching; the precursor by itself deposits more if its residues can form Ni3C (which is unstable to its elements at 300 °C, and so stands for an impure film)"}}, "one_simulated_cycle": {"about": "Cycle 3 of rev-vdW-DF2's simulation at 275 °C, on each nm². Only the largest amounts are given.", "doses": [{"dose": "Ni(dmap)2", "gases_given_off_less_taken_up": {"CH3N(CH3)CH2C(CH3)O(g)": 22, "H2(g)": 22, "Ni(dmap)2(g)": -12, "HCN(g)": 2.2, "CO2(g)": 0.44, "CO(g)": 0.38, "H2O(g)": 0.2}, "left_after_its_purge": {"I*": 4.7, "CHC*": 2.0, "C2*": 1.9, "O*": 0.76}}, {"dose": "HI", "gases_given_off_less_taken_up": {"HI(g)": -75000, "I2(g)": 38000, "H2(g)": 38000, "C2H4(g)": 0.26, "I(g)": 0.24, "CO(g)": 0.11, "H2O(g)": 0.099}, "left_after_its_purge": {"I*": 5.0, "C2*": 2.0, "CHC*": 1.7, "O*": 0.53}}, {"dose": "H2", "gases_given_off_less_taken_up": {"H2(g)": -12, "CH4(g)": 4.9, "C2H4(g)": 1.2, "H2O(g)": 0.53, "HI(g)": 0.22}, "left_after_its_purge": {"I*": 4.7}}]}, "simulated_window_up_to_400_°C": {"rev-vdW-DF2": "200 to 325 °C", "r²SCAN+rVV10": "200 to 375 °C", "optB88-vdW": "200 to 325 °C", "RPBE": "none", "agreement": "The functionals disagree on whether there is one.", "rev-vdW-DF2, if every adsorbate crowds every other": "175 °C", "rev-vdW-DF2, if the steps whose tops weren't found have no barrier": "200 to 325 °C", "rev-vdW-DF2, if a metal atom can join or leave the film with one halogen, as at a kink": "200 to 325 °C", "what the precursor's own deposition leaves of each window if its carbon can also become graphite with no barrier": {"rev-vdW-DF2": "200 to 325 °C", "r²SCAN+rVV10": "none", "optB88-vdW": "200 to 325 °C"}, "caveat": "Within rev-vdW-DF2's window, a long dose of the precursor by itself favours solid C. It might go on decomposing on that solid, which the model can't show, so a real window may end far lower.", "solids_within_a_cycle": "At 275 °C rev-vdW-DF2 favours solid C after Ni(dmap)2, by 1.07 eV an atom; and C after HI, by 0.67 eV an atom. The model keeps such atoms on top, for another dose to remove, so a real film may be less pure, or that solid.", "self-limited growth, without the window's other conditions": {"rev-vdW-DF2": "75 and 125 to 325 °C", "r²SCAN+rVV10": "150 to 375 °C", "optB88-vdW": "100 to 325 °C", "RPBE": "none"}}}